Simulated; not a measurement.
{"formula": "MgAu7Ga2Bi2", "space_group": "C2/m", "property": "electric field gradients and quadrupole couplings", "method": {"name": "r²SCAN", "program": "dft", "known_error": "These runs use's own PAW data, which differ from the ground state's."}, "notes": ["Spin–orbit coupling is left out, which can move the gradients at and beside Au and Bi. In our tests it moved some heavy elements' by next to nothing, and Bi's in Bi₂Se₃ by over half."], "caution": "Some of these results are doubtful; see the notes after them.", "values": {"sites": {"Mg": {"Vzz_1e21_V_per_m2": 0.23, "asymmetry": 0.02, "isotope": "25Mg", "quadrupole_coupling_size_MHz": 1.13, "highest_NQR_line_MHz": 0.339}, "Au1": {"Vzz_1e21_V_per_m2": -4.83, "asymmetry": 0.28, "isotope": "197Au", "quadrupole_coupling_size_MHz": 63.9, "highest_NQR_line_MHz": 32.3}, "Au2": {"Vzz_1e21_V_per_m2": -15.6, "asymmetry": 0.57, "isotope": "197Au", "quadrupole_coupling_size_MHz": 207, "highest_NQR_line_MHz": 109}, "Au3": {"Vzz_1e21_V_per_m2": -6.64, "asymmetry": 0.07, "isotope": "197Au", "quadrupole_coupling_size_MHz": 87.8, "highest_NQR_line_MHz": 43.9}, "Ga": {"Vzz_1e21_V_per_m2": -6.84, "asymmetry": 0.16, "isotope": "69Ga", "quadrupole_coupling_size_MHz": 28.3, "highest_NQR_line_MHz": 14.2}, "Bi": {"Vzz_1e21_V_per_m2": -15.6, "asymmetry": 0.96, "Vzz_axis": "towards a neighbouring Au", "isotope": "209Bi", "quadrupole_coupling_size_MHz": 159, "highest_NQR_line_MHz": 24.5}}}, "structure": {"cell": {"a": 5.916, "b": 5.872, "c": 14.544, "beta": 95.13}, "sites": [["Mg", "2a", 0, 0, 0], ["Au", "2b", 0, 0.5, 0], ["Au", "4i", 0.365, 0, 0.5795], ["Au", "8j", 0.2187, 0.2504, 0.8598], ["Ga", "4i", 0.4439, 0, 0.7509], ["Bi", "4i", 0.1234, 0, 0.3974]], "relaxed_in": "r²SCAN", "starting_structure": "a calculated one from the Alexandria database"}, "ground_state": {"method": "r²SCAN", "program": "dft", "energy_above_hull_meV_per_atom": 74, "magnetic_order": "none"}, "notes_on_the_results": {"notes": ["The gradients are for atoms at rest. Vzz is the tensor's principal value of largest size. A coupling is the size of eQVzz/h, for the isotope's tabulated quadrupole moment Q (Stone, IAEA, INDC(NDS)-0833, 2021, and for Bi arXiv:2503.19488). A site's number counts its element's sites in the structure's order.", "By Löwdin's projections in the DFT code, Bi's p orbital along the axis of Vzz holds 1.09 electrons, and the two across it 1.02 each on average. These counts move charge from anions to cations, so they compare only between sites with like neighbours, and to about 0.03 electron. In our tests an imbalance of under 0.2 electron followed the gradient poorly.", "The gradient at Au1, Au2 and Au3 is less sure than the known error says. Those of linear gold(I) were 11 to 38% too small, and those of square-planar gold(III) up to 1.9 mm/s off, most of all where the measured one is near zero.", "At Mg, Au1, Au2, Au3 and Ga, a coarser mesh of k-points may change the gradient by up to a quarter, or by 0.04 × 10²¹ V/m² where it is small.", "Where the asymmetry is near 1, Vzz's sign and axis say little."]}, "run_times": {"this_property": ["r²SCAN single point with electric field gradients (12 atoms, 768 k-points): 74 s on 16 vCPUs (Intel Xeon).", "r²SCAN single point with electric field gradients on a coarser k-mesh as a check (12 atoms, 392 k-points): 38 s on 4 vCPUs (AMD EPYC).", "r²SCAN single point (12 atoms, 392 k-points): 35 s on 16 vCPUs (Intel Xeon).", "Together these used 32 vCPU-minutes."]}}